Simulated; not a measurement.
{"formula": "Rb4Au2BiP", "space_group": "Amm2", "property": "orbital make-up of the electronic states", "method": {"name": "r²SCAN+rVV10, with Löwdin's projections of the states", "program": "our DFT code", "known_error": "In our tests on 61 crystals, our DFT code and VASP agreed within 0.05 eV on a centre and 1 point on a share nine times in ten, but another choice of orbitals often changes a share by 10 to 60% of itself, and typically moves a centre by 0.1 eV, or by 0.3 for an early metal's d and 0.7 for a metal's p."}, "notes": ["Our DFT code projects the states on free atoms' orbitals, made orthogonal by Löwdin's method, and our own script averages over energy, so counts and shares are approximate.", "A shell's centre is the mean energy of the middle 80% of its filled states, over all its element's atoms, and its marks are the means around their 10% and 90% points. Its count includes its share of the bonds, so a formally empty shell has one too.", "Energies are from the valence-band top, and states are counted down to −12 eV, or −17 for Rb 4p, Bi 6s, Bi 6p and P 3p. A shell may have gaps between its marks, so its centre is a mean and needn't be a level. Weight in a distant band can pull a mark far out, and the centre too.", "The shares of the highest filled and the lowest empty state are means over any states that are degenerate with them. Those within 0.3 eV can differ, since a flatter band nearby can outweigh that state.", "These states are calculated without spin–orbit coupling, which would split Au 5d, Bi 6p and Rb 4p.", "The remaining notes are on the crystal's structure and ground state.", "With spin–orbit coupling a gap in r²SCAN+rVV10 is usually too narrow, so it needn't be nearer the real one than the gap without."], "caution": "Some of these results are doubtful; see the notes after them.", "structure": {"cell": {"a": 6.752, "b": 10.652, "c": 7.685}, "sites": [["Rb", "4d", 0, 0.1626, 0], ["Rb", "4e", 0.5, 0.1752, 0.328], ["Au", "4c", 0.2767, 0, 0.6936], ["Bi", "2a", 0, 0, 0.4313], ["P", "2b", 0.5, 0, 0.9335]], "relaxed_in": "r²SCAN+rVV10", "starting_structure": "a calculated one from the Open Quantum Materials Database"}, "values": {"filled_shells": {"Rb 4p": {"electrons_per_atom": 6.0, "centre_eV": -12.32, "lower_mark_eV": -12.6, "upper_mark_eV": -12.1}, "Au 5d": {"electrons_per_atom": 9.7, "centre_eV": -3.88, "lower_mark_eV": -4.8, "upper_mark_eV": -2.9}, "Bi 6s": {"electrons_per_atom": 1.8, "centre_eV": -10.13, "lower_mark_eV": -10.8, "upper_mark_eV": -7.8}, "Bi 6p": {"electrons_per_atom": 4.4, "centre_eV": -1.35, "lower_mark_eV": -3.9, "upper_mark_eV": -0.3}, "P 3p": {"electrons_per_atom": 4.4, "centre_eV": -1.81, "lower_mark_eV": -4.9, "upper_mark_eV": -0.3}}, "shares_within_0.3_eV_of_the_valence_band_top_percent": {"Bi 6p": 39, "P 3p": 34, "Au 5d": 12, "the rest": 14}, "shares_within_0.3_eV_of_the_conduction_band_bottom_percent": {"P 3p": 9, "Bi 6p": 3, "Bi 6s": 2, "Au 5d": 2, "the rest": 84}, "shares_of_the_highest_filled_state_percent": {"Bi 6p": 40, "P 3p": 35, "Au 5d": 13, "the rest": 13}, "shares_of_the_lowest_empty_state_percent": {"P 3p": 4, "the rest": 95}}, "ground_state": {"method": "r²SCAN+rVV10", "program": "our DFT code", "energy_above_hull_meV_per_atom": 16, "magnetic_order": "none"}, "notes_on_the_results": {"notes": ["The highest energy at which Rb 4p holds most of the states is −11.97 eV, and the next band begins 1.25 eV above that.", "The rest of the states lies in shells that aren't named, such as most elements' outer s, or in no orbital, as between the atoms. At the conduction-band bottom it is so large that the named shells are a poor description. Most metals' empty p shells aren't projected on, so their neighbours' counts and shares take in part of that weight.", "The remaining notes are on the crystal's structure and ground state.", "Spin–orbit coupling narrows the gap in r²SCAN+rVV10 little, if at all. In our tests on such compounds of Pb, Bi or Po, that gap was typically 20 to 30% narrower than HSE06's, which may itself be too wide."]}, "run_times": {"this_property": ["Our DFT code, r²SCAN+rVV10 single point with density of states (8 atoms, 4×4×4 k-mesh, 648-point k-mesh for the density of states): 16 s on 16 vCPUs (AMD EPYC)."]}}